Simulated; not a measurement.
{"formula": "SrCuZnAl", "space_group": "R3m", "property": "relaxed structure and formation energy", "method": {"name": "r²SCAN", "program": "dft", "known_error": "On alloys and other crystals with few anions or none in our tests, it missed measured formation enthalpies by 0.05 eV per atom and volumes by 1.5% on average. Its competing phases and elements may have used any of our builds. Put on one zero, their energies agreed within 0.13 meV per atom in nine of ten, but about one magnetic run in fifty ended in another state."}, "notes": ["A learned potential took the relaxation's first steps, and DFT finished it. No distortion of lower symmetry was looked for, except any that an order of spins or orbitals brings, so the crystal may be unstable against one.", "The hull is built from a list of measured and predicted phases of these elements, in the same method. Most of those were relaxed by a learned potential and then loosely by DFT, which in a few left the potential's cell as it was.", "In our tests the cohesive energies of 22 transition metals missed by 0.4 eV per atom on average, and a compound carries its elements' errors in proportion.", "The states at the Fermi level are averaged over about 0.1 eV.", "The formation energy is relative to fcc Sr (ferromagnetic in r²SCAN, unlike the real metal; the moments lower that metal by about 8 meV per Sr atom), fcc Cu, hcp Zn and fcc Al.", "Our list of phases has no other structure of this formula, so none was compared."], "values": {"formation_energy_eV_per_atom": -0.271, "energy_above_hull_meV_per_atom": 19, "cohesive_energy_eV_per_atom": 2.96, "band_gap_eV": 0.0, "states_at_fermi_level_per_eV_per_atom": 0.39, "unenhanced_sommerfeld_coefficient_mJ_per_K2_per_mol_of_atoms": 0.93, "density_g_per_cm3": 4.58, "volume_Å3_per_atom": 22.09, "magnetic_order": "none", "dimensions_of_bonding": 3, "is_polar": true, "nearest_neighbours_Å": {"Cu–Al": 2.5, "Zn–Al": 2.56, "Sr–Cu": 3.09}, "neighbours": {"Sr": "4 Cu (1 at 3.09 and 3 at 3.46 Å), 4 Zn (1 at 3.17 and 3 at 3.40 Å) and 6 Al (3 at 3.59 and 3 at 3.83 Å)", "Cu": "3 Al at 2.50 Å, 3 Zn at 2.61 Å and 4 Sr (1 at 3.09 and 3 at 3.46 Å)", "Zn": "3 Al at 2.56 Å, 3 Cu at 2.61 Å and 4 Sr (1 at 3.17 and 3 at 3.40 Å)", "Al": "3 Cu at 2.50 Å, 3 Zn at 2.56 Å and 6 Sr (3 at 3.59 and 3 at 3.83 Å)"}, "lowest_mixture_of_other_formulas": [{"formula": "SrCu7Al6", "space_group": "Cmcm", "share_of_atoms": 0.5, "formation_energy_eV_per_atom": -0.351, "structure_is_by_analogy": true}, {"formula": "SrZn", "space_group": "Pnma", "share_of_atoms": 0.214, "formation_energy_eV_per_atom": -0.201, "structure_is_from": "the Materials Project"}, {"formula": "Sr2Zn2Al", "space_group": "Immm", "share_of_atoms": 0.179, "formation_energy_eV_per_atom": -0.257, "structure_is_from": "Alexandria"}, {"formula": "SrZn2", "space_group": "Imma", "share_of_atoms": 0.107, "formation_energy_eV_per_atom": -0.246, "structure_is_from": "the Materials Project"}], "energy_above_that_mixture_meV_per_atom": 19}, "structure": {"cell": {"a": 4.31, "c": 16.472}, "sites": [["Sr", "3a", 0, 0, 0], ["Cu", "3a", 0, 0, 0.1878], ["Zn", "3a", 0, 0, 0.8074], ["Al", "3a", 0, 0, 0.5099]], "relaxed_in": "r²SCAN", "before_relaxation": {"source": "a calculated one from the Alexandria database", "space_group": "R3m", "cell": {"a": 4.354, "c": 16.452}, "sites": [["Sr", "3a", 0, 0, 0], ["Cu", "3a", 0, 0, 0.1899], ["Zn", "3a", 0, 0, 0.8058], ["Al", "3a", 0, 0, 0.5111]]}}, "notes_on_the_results": {"notes": ["No lower state came from starting with parallel spins. The first, coarse run had moments, which died in the relaxation."]}, "run_times": {"relaxation_and_ground_state": ["The learned potential PET-MAD, first guess at the structure, which DFT may not use (4 atoms): 13 s on 4 vCPUs (AMD EPYC).", "r²SCAN single point, 4 runs (4 atoms): from 7 s (432 k-points, light settings) to 14 s (432 k-points, spin-polarised, light settings) on 4 vCPUs (AMD EPYC), summing to 40 s.", "r²SCAN relaxation (4 atoms, 500 k-points, spin-polarised, 5 steps): 30 s on 4 vCPUs (AMD EPYC).", "r²SCAN relaxation (4 atoms, 2,560 k-points, 4 steps): 12 s on 16 vCPUs (AMD EPYC).", "r²SCAN single point with band energies (4 atoms, 675 k-points, bands at 264 k-points): 20 s on 4 vCPUs (AMD EPYC).", "Together these used 10 vCPU-minutes."]}}